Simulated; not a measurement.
{"formula": "ScTiZnAl", "space_group": "I-4m2", "property": "electric field gradients and quadrupole couplings", "method": {"name": "r²SCAN", "program": "dft", "known_error": "In our tests on 74 crystals, none a known magnet or with a U, 83 quadrupole couplings lay typically 10% from the measured ones, but small ones can be far off, and in four salts with nearly degenerate d orbitals Fe's Mössbauer splittings were mostly 1.6 to 3 times too large."}, "notes": ["The gradients are for atoms at rest. Vzz is the tensor's principal value of largest size. A coupling is the size of eQVzz/h, for the isotope's tabulated quadrupole moment Q (Stone, IAEA, INDC(NDS)-0833, 2021).", "The gradients are those of the magnetic state, whose order, uneven filling of the orbitals or slight distortion can give a site a gradient or an asymmetry that the structure's symmetry forbids. Where it makes a site's atoms differ, the largest is given. An NQR line leaves out the hyperfine field of that order, which would split it.", "The remaining notes are on the crystal's structure and ground state.", "r²SCAN can give a metal moments that are too large, or that the real one lacks, and can choose the wrong order."], "caution": "Some of these results are doubtful; see the notes after them.", "values": {"sites": {"Sc": {"Vzz_1e21_V_per_m2": 1.47, "asymmetry": 0.0, "isotope": "45Sc", "quadrupole_coupling_size_MHz": 7.82, "highest_NQR_line_MHz": 1.68}, "Ti": {"Vzz_1e21_V_per_m2": 1.82, "asymmetry": 0.0, "isotope": "49Ti", "quadrupole_coupling_size_MHz": 10.9, "highest_NQR_line_MHz": 2.34}, "Zn": {"Vzz_1e21_V_per_m2": -2.74, "asymmetry": 0.07, "isotope": "67Zn", "quadrupole_coupling_size_MHz": 8.1, "highest_NQR_line_MHz": 2.43}, "Al": {"Vzz_1e21_V_per_m2": -2.18, "asymmetry": 0.05, "Vzz_axis": "along c", "isotope": "27Al", "quadrupole_coupling_size_MHz": 7.74, "highest_NQR_line_MHz": 2.32}}}, "structure": {"cell": {"a": 4.178, "c": 7.935}, "sites": [["Sc", "2a", 0, 0, 0], ["Ti", "2b", 0, 0, 0.5], ["Zn", "2c", 0, 0.5, 0.25], ["Al", "2d", 0, 0.5, 0.75]], "relaxed_in": "r²SCAN", "starting_structure": "a calculated one from the Open Quantum Materials Database"}, "ground_state": {"method": "r²SCAN", "program": "dft", "energy_above_hull_meV_per_atom": 66, "magnetic_order": "antiferromagnetic"}, "notes_on_the_results": {"notes": ["By Löwdin's projections, Al's p orbital along the axis of Vzz holds 1.02 electrons, and the two across it 0.97 each on average. These counts move charge from anions to cations, so they compare only between sites with like neighbours, and to about 0.03 electron. In our tests an imbalance of under 0.2 electron followed the gradient poorly.", "At Sc, Ti and Zn, a coarser mesh of k-points may change the gradient by up to a quarter, or by 0.04 × 10²¹ V/m² where it is small.", "The remaining notes are on the crystal's structure and ground state.", "The crystal's relaxation began in space group F-43m with 4 atoms in the primitive cell, and didn't keep that symmetry."]}, "run_times": {"this_property": ["r²SCAN single point with electric field gradients, 2 runs (16 atoms, spin-polarised): 47 s (392 k-points) and 2.2 min (800 k-points) on 16 vCPUs (Intel Xeon).", "r²SCAN single point (16 atoms, 864 k-points, spin-polarised): 2.7 min on 16 vCPUs (Intel Xeon).", "Together these used 91 vCPU-minutes."]}}